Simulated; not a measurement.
{"what": "Decomposition of AlCl2F in the gas", "formula": "AlCl2F", "about": "The first step by which one uncharged molecule falls into two, in the gas, which competes with atomic layer deposition. Routes of several steps, chains of radicals, reactions between molecules and those on surfaces weren't searched, and any of them can be far faster. The molecule is a precursor, a co-reactant or a possible by-product of a cycle that deposits a conductor, and may never have been made. Formulas show which atoms are joined, and no multiple bonds.", "method": {"program": "The DFT code, in Gaussian basis sets, with all electrons and scalar relativity (X2C), but for the values that are marked as in plane waves.", "search": "The learned potential OrbMol-v2 searched each species' shapes, conformers and spins. It also ranked the breaking of every bond outside a ring, and the usual eliminations, in which an atom or group moves through a ring of up to six to another that then leaves. It sought the saddles of up to six with low products. DFT followed the loss of each ligand from a metal, and what the potential found likeliest of the rest. Retro-ene steps, those that break two bonds of a ring, and most within one alkyl group weren't searched.", "structures": "The lowest few forms of each low spin, and the saddles, were relaxed in PBE0-D3(BJ), which also gave the harmonic vibrations. That used x2c-TZVPPall on C and H, and the energies' basis on other atoms.", "energies": "Single points on those structures, each with a search for lower electronic states, in x2c-TZVPPall (quadruple zeta from K on) with added diffuse functions, and with no counterpoise correction. Open shells are unrestricted, and so is a singlet where that lowers it. Each species has the spin that is lowest in ωB97M-V, which is the main method, and a saddle has the molecule's. ωB97M(2) is a double hybrid, which can fail badly for a partly filled d shell.", "CCSD(T)": "On restricted Hartree–Fock orbitals, in x2c-TZVPPall, plus MP2's change on going to x2c-QZVPPall with added diffuse functions. Hf to Hg instead have cc-pwCVTZ-PP and cc-pwCVQZ-PP, with core potentials. The valence is correlated, with any shells just under it. It isn't extrapolated to a complete basis.", "plane_waves": "Four functionals that are used on metals' surfaces are shown for comparison, and enter no rate. They are PAW single points on the same structures and spins, with 10 Å or more between periodic images, and cutoffs centred on 510 or 570 eV. RPBE has no dispersion, and optB88-vdW is close kin to rev-vdW-DF2, so their agreement shows little.", "thermal_terms": "An ideal gas of rigid rotors with unscaled harmonic vibrations, in one conformer. The entropy of modes under about 100 cm⁻¹ is damped by Grimme's formula. All the methods share these terms, and the spin–orbit shift.", "charges_and_bond_orders": "Intrinsic charges come from the DFT code's own form of intrinsic atomic orbitals, and bond orders are Wiberg–Mayer indices in similar orbitals.", "rates": "A channel with a saddle has transition-state theory's rate, with no tunnelling. One without is a rough ceiling, as no path was calculated: the equilibrium constant, times the rate at which its products would rejoin at every collision of hard spheres 5 Å across. That ceiling and kT/h cap every channel. A barrier to rejoining, a change of spin or the need to line up can make the real rate lower by powers of ten. Each is then slowed to 100 Pa of N2 by Lindemann and Hinshelwood's formula, with strong collisions and harmonic states. They're forward rates alone, and an error of 10 kJ/mol changes one 8-fold at 300 °C. The shared entropies' error can be tenfold too, and isn't in the spread."}, "check_against_measurements": "On 36 measured main-group bond enthalpies (nearly all to H, halogens or alkyls, and none of them to Ga or In), ωB97M-V is off by a mean of 10 kJ/mol (3.1%), and passes the marks that were set beforehand. Those had too few cases like this molecule's fastest channel to check it. Against 5 measured rates of silanes' and aluminium alkyls' eliminations at high pressure, the rates were off by a mean factor of 18.1 in ωB97M-V, 19.8 in PBE0-D3(BJ) and 86.0 in r²SCAN-D4. As free-energy barriers, in ωB97M-V, 8 differences between them of over 0.2 eV (0.68 on average) were 29% off, and 100% had the right sign. So ωB97M-V missed our pass mark (tenfold, with differences under 50% off and 85% right in sign). No transition metal's rate was checked, nor the slowing at low pressure.", "searched": {"starts_of_the_molecule": 20, "channels_ranked_by_the_learned_potential": 4, "saddles_sought": 0, "saddles_that_it_found": 0}, "channels": [{"reaction": "AlCl2F → AlClF + Cl", "how": "a ligand leaves the metal", "products_less_the_molecule": {"enthalpy_at_298_K_kJ_per_mol": {"ωB97M-V": 490.0, "PBE0-D3(BJ)": 470.5, "r²SCAN-D4": 475.8, "ωB97M(2)": 479.2, "CCSD(T)": 481.4}, "agreement": "They agree on its sign, and span 20 kJ/mol, or 4% of ωB97M-V's.", "the_same_in_plane_waves": {"rev-vdW-DF2": 461.4, "r²SCAN+rVV10": 476.5, "optB88-vdW": 459.1, "RPBE": 442.5}, "spin–orbit_shift_within_those_kJ_per_mol (only degenerate radicals' and atoms' first-order lowering)": -3.7, "PBE0-D3(BJ)_entropy_at_298_K_and_1_bar_J_per_mol_K": 138}, "ceiling_on_the_forward_rate_at_300_°C": {"log10_per_s_in_100_Pa_of_N2": {"ωB97M-V": -30.7, "PBE0-D3(BJ)": -29.0, "r²SCAN-D4": -29.5, "ωB97M(2)": -29.8, "CCSD(T)": -30.0}, "in_ωB97M-V": {"at_high_pressure": {"log10_per_s": -27.6, "Arrhenius_energy_kJ_per_mol": 488, "log10_of_the_prefactor_per_s": 16.9}, "log10_of_the_share_of_10_Pa_of_this_reactant_that_this_step_alone_would_split_at_equilibrium": -16.7}}}, {"reaction": "AlCl2F → AlCl2 + F", "how": "a ligand leaves the metal", "products_less_the_molecule": {"enthalpy_at_298_K_kJ_per_mol": {"ωB97M-V": 641.7, "PBE0-D3(BJ)": 612.9, "r²SCAN-D4": 626.3, "ωB97M(2)": 634.7, "CCSD(T)": 644.3}, "agreement": "They agree on its sign, and span 31 kJ/mol, or 5% of ωB97M-V's.", "the_same_in_plane_waves": {"rev-vdW-DF2": 639.8, "r²SCAN+rVV10": 632.5, "optB88-vdW": 637.3, "RPBE": 603.5}, "spin–orbit_shift_within_those_kJ_per_mol (only degenerate radicals' and atoms' first-order lowering)": -1.7, "PBE0-D3(BJ)_entropy_at_298_K_and_1_bar_J_per_mol_K": 138}, "ceiling_on_the_forward_rate_at_300_°C": {"log10_per_s_in_100_Pa_of_N2": {"ωB97M-V": -43.9, "PBE0-D3(BJ)": -41.4, "r²SCAN-D4": -42.5, "ωB97M(2)": -43.3, "CCSD(T)": -44.1}, "in_ωB97M-V": {"at_high_pressure": {"log10_per_s": -41.3, "Arrhenius_energy_kJ_per_mol": 640, "log10_of_the_prefactor_per_s": 17.0}, "log10_of_the_share_of_10_Pa_of_this_reactant_that_this_step_alone_would_split_at_equilibrium": -23.6}}}], "these_channels_together": {"conditions": "10 Pa of the vapour in 100 Pa of N2. In ωB97M-V at 300 °C the fastest is AlCl2F → AlClF + Cl, which has only a ceiling. It's for single molecules, with no oligomer counted.", "fastest_of_them_at_300_°C": "the same in every method", "log10_of_the_ceiling_on_the_forward_rate_per_s": {"100 °C": {"ωB97M-V": -54.0, "PBE0-D3(BJ)": -51.4, "r²SCAN-D4": -52.1, "ωB97M(2)": -52.6, "CCSD(T)": -52.8}, "200 °C": {"ωB97M-V": -39.9, "PBE0-D3(BJ)": -37.8, "r²SCAN-D4": -38.4, "ωB97M(2)": -38.7, "CCSD(T)": -38.9}, "300 °C": {"ωB97M-V": -30.7, "PBE0-D3(BJ)": -29.0, "r²SCAN-D4": -29.5, "ωB97M(2)": -29.8, "CCSD(T)": -30.0}, "400 °C": {"ωB97M-V": -24.3, "PBE0-D3(BJ)": -22.9, "r²SCAN-D4": -23.3, "ωB97M(2)": -23.5, "CCSD(T)": -23.7}}, "spread_across_methods_in_powers_of_ten": {"100 °C": 2.7, "200 °C": 2.1, "300 °C": 1.7, "400 °C": 1.4}, "°C_at_which_the_ceiling_on_the_forward_rate_reaches_0.01_per_s": {"ωB97M-V": "over 800", "PBE0-D3(BJ)": "over 800", "r²SCAN-D4": "over 800", "ωB97M(2)": "over 800", "CCSD(T)": "over 800"}, "°C_at_which_AlCl2F → AlClF + Cl_alone_would_split_1%_of_10_Pa_of_its_reactant_at_equilibrium": {"ωB97M-V": "over 800", "PBE0-D3(BJ)": "over 800", "r²SCAN-D4": "over 800", "ωB97M(2)": "over 800", "CCSD(T)": "over 800"}}, "species": [{"species": "AlCl2F", "spin_in_ωB97M-V": "singlet", "in_PBE0-D3(BJ)": {"ligands": [{"ligand": "Cl", "count": 2, "distances_Å": {"Al–Cl": [2.064]}, "summed_bond_order": 0.98, "intrinsic_charge_e": -0.35}, {"ligand": "F", "count": 1, "distances_Å": {"Al–F": [1.633]}, "summed_bond_order": 0.65, "intrinsic_charge_e": -0.6}], "centre's_charge_e": {"intrinsic": 1.3, "Bader": 2.46}, "dipole_moment_D": 0.49, "highest_filled_level_eV": -9.66, "orbital_gap_eV": 8.12, "zero_point_energy_kJ_per_mol": 15.2, "entropy_at_298_K_J_per_mol_K": 311, "atoms_Å": "Al 0.000 0.000 0.000; Cl 0.310 0.998 1.780; Cl -1.882 -0.165 -0.829; F 1.273 -0.674 -0.769"}}, {"species": "AlClF", "spin_in_ωB97M-V": "doublet", "in_PBE0-D3(BJ)": {"ligands": [{"ligand": "Cl", "count": 1, "distances_Å": {"Al–Cl": [2.1]}, "summed_bond_order": 1.02, "intrinsic_charge_e": -0.36}, {"ligand": "F", "count": 1, "distances_Å": {"Al–F": [1.648]}, "summed_bond_order": 0.68, "intrinsic_charge_e": -0.6}], "centre's_charge_e": {"intrinsic": 0.97, "Bader": 1.7}, "atoms_Å": "Al 0.000 0.000 0.000; Cl 0.920 1.064 1.559; F 0.110 -1.644 -0.021"}}, {"species": "Cl", "spin_in_ωB97M-V": "doublet"}, {"species": "AlCl2", "spin_in_ωB97M-V": "doublet", "in_PBE0-D3(BJ)": {"ligands": [{"ligand": "Cl", "count": 2, "distances_Å": {"Al–Cl": [2.101]}, "summed_bond_order": 1.0, "intrinsic_charge_e": -0.36}], "centre's_charge_e": {"intrinsic": 0.72, "Bader": 1.63}, "atoms_Å": "Al 0.000 0.000 0.000; Cl 0.982 0.994 1.569; Cl 0.280 -2.070 -0.223"}}, {"species": "F", "spin_in_ωB97M-V": "doublet"}], "relaxed_again_in_plane_waves": {"method": "From the same search, relaxed in rev-vdW-DF2 with the spin held, and with vibrations by finite differences. Its entropy is harmonic, at 1 bar, with softer modes raised to 50 cm⁻¹.", "species": [{"species": "AlCl2F", "in_rev-vdW-DF2": {"spin": "singlet", "entropy_at_298_K_J_per_mol_K": 312, "wavenumbers_cm⁻¹_(imaginary_as_negative)": "145 196 220 420 614 857"}}]}, "run_times": ["search over shapes, conformers and spins, with the learned potential OrbMol-v2, 3 runs (3 to 4 atoms): 15 to 19 s each on 4 vCPUs (AMD EPYC, Intel Xeon).", "rev-vdW-DF2 relaxations and vibrations in plane waves, in the DFT code (4 atoms): 271 s on 8 vCPUs (AMD EPYC).", "single points in four functionals in plane waves, in the DFT code, 6 runs (1 to 4 atoms): 52 to 276 s each on 8 vCPUs (AMD EPYC).", "PBE0-D3(BJ) relaxations and vibrations, in the DFT code, 5 runs (1 to 4 atoms): 5 to 49 s each on 4 vCPUs (AMD EPYC).", "single points in four functionals, with PBE0's charges and bond orders, in the DFT code, 5 runs (1 to 4 atoms): 4 to 22 s each on 4 vCPUs (AMD EPYC).", "survey of the ways to fall apart, with the learned potential OrbMol-v2 (4 atoms): 28 s on 4 vCPUs (AMD EPYC).", "CCSD(T) in a triple-zeta basis, and MP2 in a quadruple-zeta one, in the DFT code (4 atoms): 9 s on 8 vCPUs (AMD EPYC).", "CCSD(T) in a triple-zeta basis, and MP2 in a quadruple-zeta one, in the DFT code, 4 runs (1 to 3 atoms): 3 to 10 s each on 4 vCPUs (AMD EPYC)."]}